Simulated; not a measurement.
{"formula": "Na2LiAlF6", "space_group": "P2_1/c", "property": "band gap", "method": {"name": "HSE06, without phonons or spin–orbit coupling, but for the values that name the coupling", "program": "dft"}, "notes": ["Coordinates of k are in the reciprocal axes of the conventional cell."], "caution": "The crystal's structure or ground state is in some doubt; see the notes after the results.", "structure": {"cell": {"a": 5.222, "b": 5.338, "c": 9.063, "beta": 125.05}, "sites": [["Na", "4e", 0.239, 0.0468, 0.7497], ["Li", "2a", 0, 0, 0], ["Al", "2d", 0.5, 0, 0.5], ["F", "4e", 0.1816, 0.1935, 0.4605], ["F", "4e", 0.2674, 0.7225, 0.457], ["F", "4e", 0.3432, 0.0217, 0.2636]], "relaxed_in": "r²SCAN", "starting_structure": "a measured one from the Crystallography Open Database"}, "values": {"band_gap_eV": 9.93, "gap_type": "direct", "valence_top_at": "Γ", "conduction_bottom_at": "Γ", "least_direct_gap_eV": 9.93, "band_gap_with_spin_orbit_eV": 9.92}, "ground_state": {"method": "r²SCAN", "program": "dft", "energy_above_hull_meV_per_atom": 0, "band_gap_eV": 8.56, "magnetic_order": "none"}, "notes_on_the_results": {"notes": ["The valence bands are as high at a point near k = (0.08, 0, 0.14), to within 0.01 eV.", "The gap with spin–orbit coupling is HSE06's, less the 0.01 eV that the coupling takes from the gap in r²SCAN on this structure.", "The remaining notes are on the crystal's structure and ground state.", "Learned potentials relaxed some other structures of this formula and put them higher, and DFT didn't calculate them, so one may still be lower."], "on_the_method": {"known_error": "In our tests on 19 halides to which it gave over 6 eV, HSE06 was 2 eV narrower than the measured gap on average."}}, "run_times": {"this_property": ["HSE06 single point with band energies (20 atoms, 24 k-points, bands at 6 k-points): 19 s on 16 vCPUs (AMD EPYC).", "r²SCAN+SOC single point with band energies (20 atoms, 48 k-points, with a search for the band edges over many further k-points): 10 s on 16 vCPUs (AMD EPYC).", "Together these used 7.7 vCPU-minutes.", "Of these, the runs added for a study of the band edges with spin–orbit coupling (methods run: r²SCAN+SOC) used 2.7 vCPU-minutes.", "A calculation may also rest on runs that weren't added for it."]}}